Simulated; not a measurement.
{"formula": "YAg2GaS4", "space_group": "P1", "property": "point defect", "of": {"defect": "Y vacancy", "site": ["Y", "1a", 0.8565, 0.0787, 0.4417]}, "method": {"name": "r²SCAN supercell at one k-point, searched from several starting structures in PBEsol, corrected for its size, and set against HSE06's band edges", "program": "VASP 6.6.1, with our DFT code for the band edges and the permittivity, and pydefect 0.10.1 for the correction"}, "notes": ["The remaining notes are on the crystal's structure and ground state.", "r²SCAN puts Cu's and Ag's filled d levels too high, so such a compound's gap is typically 0.6 to 1.1 eV too narrow, and can close."], "caution": "Some of these results are doubtful; see the notes after them.", "values": {"host_band_gap_eV": 1.76, "stable_charges": [1, 0, -3], "further_charges_may_be_stable": true, "transition_levels": [{"charges": "+1/0", "above_valence_band_eV": null, "below_conduction_band_eV": null}, {"charges": "0/-3", "above_valence_band_eV": null, "below_conduction_band_eV": null}], "formation_energy_with_fermi_level_at_valence_band_top_eV": {"+1": 0.96, "0": null, "-1": 2.26, "-2": 3.22, "-3": 4.05}, "formation_energy_with_fermi_level_in_mid_gap_eV": null, "growth_for_these_energies": {"favours_the_defect": "most", "chemical_potentials_from_elements_at_0_K_eV": {"Y": -6.02}, "in_equilibrium_with": ["the phases into which the crystal would decompose, in its place", "solid YAgS₂ (structure by analogy)", "solid AgS₂ (structure by analogy)"]}, "opposite_growth": {"chemical_potentials_from_elements_at_0_K_eV": {"Y": -5.29}, "in_equilibrium_with": ["the phases into which the crystal would decompose, in its place", "elemental Ag", "solid YAgS₂ (structure by analogy)", "solid Y₂S₃ (structure by analogy)"], "adds_to_formation_energy_eV": 0.73}, "unpaired_electrons": {"+1": 0, "0": 1, "-3": 0}}, "structure": {"cell": {"a": 7.535, "b": 7.786, "c": 7.801, "alpha": 103.25, "beta": 109.99, "gamma": 112.96}, "sites": [["Ag", "1a", 0, 0, 0], ["Ag", "1a", 0.2212, 0.9388, 0.4368], ["Ag", "1a", 0.4782, 0.1818, 0.1636], ["Ag", "1a", 0.7244, 0.4127, 0.9578], ["Y", "1a", 0.3793, 0.5927, 0.9736], ["Y", "1a", 0.8565, 0.0787, 0.4417], ["Ga", "1a", 0.4332, 0.5495, 0.5205], ["Ga", "1a", 0.9695, 0.5799, 0.5732], ["S", "1a", 0.2873, 0.372, 0.1832], ["S", "1a", 0.3479, 0.3088, 0.6533], ["S", "1a", 0.3521, 0.7784, 0.6914], ["S", "1a", 0.4241, 0.8868, 0.2559], ["S", "1a", 0.812, 0.7776, 0.6268], ["S", "1a", 0.8255, 0.7899, 0.1558], ["S", "1a", 0.8793, 0.3556, 0.2738], ["S", "1a", 0.929, 0.3911, 0.7578]], "relaxed_in": "r²SCAN", "starting_structure": "a calculated one from the Alexandria database"}, "ground_state": {"method": "r²SCAN", "program": "our DFT code", "energy_above_hull_meV_per_atom": 92, "magnetic_order": "none"}, "notes_on_the_results": {"notes": ["Charges from +1 to −3 were calculated, in a supercell of 64 atoms whose images lie 12.2 Å apart. There, at one mean-value k-point, away from Γ, VASP relaxed 46 defect structures with PBEsol, and then, with r²SCAN, the best at each charge that the defect held. A relaxation stops, often at its first step in the second functional, once it is predicted to gain under 4 meV more in the first or 8 meV in the second, and that gain is counted. One that runs out of steps may have up to 50 meV left. The size correction (after Kumagai and Oba) uses a static permittivity of 10.6 to 13.5 by axis. Of two sites it is on the one that is lowest at a charge of −3, by 0.01 eV in PBEsol. Its other charges were started only there, and on another site its levels may differ.", "Aligned by the mean electrostatic potential, HSE06's valence-band top lies 0.44 eV below r²SCAN's, and its conduction-band bottom 0.18 eV above r²SCAN's, whose gap is 1.14 eV with the supercell's settings. Unless it is said below, a deep level stays put while those edges move, so its depth changes by that edge's shift.", "It isn't clear whether one of its orbitals shifts with a band edge from r²SCAN to HSE06, which leaves its donor level (between 1.11 and 1.43 eV below the conduction-band bottom) unsettled.", "At a charge of −3, one Ag atom nearby moves 1.7 Å towards the site, and then has 4 S at 2.55 to 2.73 Å and 1 Ag at 3.07 Å, while 2 other Ag atoms move 1.2 Å. At a charge of 0, with one unpaired electron and 52% of the atoms' spin on two S and two Ag, one Ag atom nearby moves 1.6 Å towards the site, and then has 3 S at 2.38 to 2.54 Å, while one other Ag atom moves 1.1 Å, and two S have formed a bond of 2.10 Å. At a charge of +1, one Ag atom nearby moves 2.7 Å towards the site, and then has 4 S at 2.45 to 2.80 Å, while one other Ag atom moves 1.4 Å away from the site, and 3 atoms have between them formed 2 S–S bonds of 2.09 to 2.12 Å.", "At a charge of −1 it or the atoms near it can rearrange, but the best such structure that was found misses being stable by 0.05 eV where it comes nearest: one S atom nearby moves 1.0 Å towards the site, and then has 1 S at 2.12 Å and 1 Ag at 2.40 Å, while one other S atom moves 0.7 Å towards the site.", "These energies put the crystal 92 meV per atom above its competing phases of other formulas, so it is taken as level with them, which narrows the chemical potentials' range or fixes them.", "The following capture's numbers are only for information, and aren't settled, since its level may in truth be shallow. At a charge of −2 the defect can capture an electron from the conduction-band bottom, which frees 0.93 eV. The atoms then rearrange, by 23.9 amu^½ Å in mass-weighted distance, and give 1.02 eV to phonons, which is more than that, so it gives off no light. Of that relaxation, 0.25 eV is the correction for the cell's size, mostly for the ions' polarisation beyond it. The motion and its forces are only those within the cell. An atom moves by 1.5 Å or more, so that distance is too long if a like site lies nearer. By the forces that set off that motion, the phonons' mean energy is 14 meV, and so the Huang–Rhys factor is 71. The two states' parabolas cross 0.00 eV up, which is the classical barrier to capture without light. Any error in HSE06's gap passes into these energies. This capture is at the level (−2/−3), 0.83 eV above the valence-band top and 0.93 eV below the conduction-band bottom. That isn't among the levels above, since the state at a charge of −2 misses being stable by 0.09 eV where it comes nearest. In that state, with one unpaired electron and 68% of the atoms' spin on two S and one Ag, one Ag atom nearby moves 1.3 Å, and then has 3 S at 2.43 to 2.64 Å.", "At a charge of +1, 0 and −1 at least one starting structure didn't settle, or rearranged the whole cell, and is left out. At a charge of −1 or above, the vacancy's holes can bond the anions around it in many ways. So further starting structures brought those anions together, or moved one towards the empty site. The most promising new structures, if any, were also relaxed in r²SCAN, and count where it finds them clearly lower. A still lower one isn't ruled out. Not every starting structure settled in the search for a distortion that traps a hole at a charge of −3, so a lower state at a charge of −2 may have been missed.", "These further numbers aren't settled. At a charge of −2 the search for a trapped hole found one that is bound by 1.20 eV, but without the hole that structure relaxes in PBEsol to 0.33 eV below the counted one at −3.", "With the Fermi level at the conduction-band bottom, Ag on Y's site and a distant vacancy of Ag together cost 0.6 eV less, so there this vacancy may turn into such a pair.", "These numbers aren't settled, and are only for information. With the Fermi level at the valence-band top, the formation energy came out at 1.29 eV at a charge of 0. Counted from the valence-band top, the runs put the level (+1/0) at 0.33 eV and the level (0/−3) at 0.92 eV. In mid-gap the formation energy came out at 1.29 eV.", "With the Fermi level less than 0.41 eV below the conduction-band bottom its energy is below zero, so it would form until it had pushed the Fermi level back. No growth is in equilibrium with so unstable a crystal. Its own atoms' chemical potentials are on average 0.09 eV higher than those that are used, and one element's may be many times that, which would shift the formation energies, but not the levels.", "The size correction reaches 1.7 eV, so the energy at a charge of −3 is less sure. Only the nearest neighbours are listed, so longer bonds may be left out."], "on_the_method": {"known_error": "This sort of defect wasn't checked systematically, but donors' levels deeper than 0.1 eV were 0.4 eV from measured ones on average, and anion vacancies' 0.6 eV; formation energies were 0.5 eV off for Schottky and Frenkel pairs, nearly all in halides, and a like calculation of neutral oxygen vacancies was 0.8 eV off."}}, "run_times": {"this_property": ["Our DFT code, r²SCAN single point (16 atoms, 3×3×3 k-mesh): 25 s on 4 vCPUs (Intel Xeon).", "Our DFT code, HSE06 single point (16 atoms, 48 k-points): 3.5 min on 32 vCPUs (Intel Xeon).", "Our DFT code, r²SCAN single point with band energies (16 atoms, 4×4×4 k-mesh, bands at 4 k-points): 21 s on 16 vCPUs (Intel Xeon).", "Our DFT code, r²SCAN DFPT Γ-point phonons, permittivity and Born charges with their ground state (16 atoms, 4×4×4 k-mesh, further k-points of its own for the field's response): 5.7 min on 16 vCPUs (Intel Xeon).", "pydefect, finite-size charge corrections, 62 runs: 2 to 4 s each on 4 vCPUs, summing to 2.6 min.", "Its runs, timed or not, include those on the perfect crystal, and any on an element, but not those behind its hull of competing phases."]}}